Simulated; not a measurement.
{"formula": "AlC4N2H4Br3", "space_group": "C2/c", "property": "electronic permittivity and Born charges", "method": {"name": "HSE06 perturbation theory, with the ions held, on the structure from r²SCAN+rVV10", "program": "dft", "known_error": "In our tests of HSE06 on 19 crystals without moments, the electronic permittivity was typically 2% from the measured one, and at worst 35% too low, but no tested crystal was molecular or hydrogen-bonded."}, "notes": ["The indices and the reflectance, at normal incidence, hold well below the gap and above the vibrations, and the polarisability is by Clausius and Mossotti's relation. A single permittivity is a mean over directions, and the single index and the reflectance follow from the mean electronic permittivity. The principal indices are listed lowest first, and the birefringence is their spread.", "Tensors have x along a and y in the plane of a and b, and a Born tensor is that of the atom at its site's listed position, with a row for each direction of the field. An element's sites are numbered in the structure's order.", "The structure's stability wasn't tested in HSE06.", "The remaining notes are on the crystal's structure and ground state.", "The gap in r²SCAN+rVV10 is typically 20 to 30% too narrow, by our tests."], "structure": {"cell": {"a": 11.09, "b": 6.696, "c": 11.673, "beta": 103.91}, "sites": [["Al", "4e", 0, 0.2142, 0.25], ["C", "8f", 0.1691, 0.0998, 0.4857], ["C", "8f", 0.2361, 0.384, 0.4131], ["N", "8f", 0.1548, 0.2331, 0.3981], ["H", "8f", 0.1051, 0.0245, 0.9746], ["H", "8f", 0.2258, 0.4943, 0.3438], ["Br", "4e", 0, 0.8666, 0.25], ["Br", "8f", 0.1141, 0.3655, 0.1291]], "relaxed_in": "r²SCAN+rVV10", "starting_structure": "a measured one from the Crystallography Open Database"}, "values": {"electronic_permittivity": 3.05, "refractive_index": 1.75, "principal_refractive_indices": [1.702, 1.732, 1.802], "birefringence": 0.1, "reflectance_below_the_gap": 0.074, "electronic_polarisability_Å3_per_formula_unit": 20.4, "electronic_permittivity_tensor": [[3.02, 0, 0.17], [0, 3.0, 0], [0.17, 0, 3.13]], "born_charges_e": [{"site": "Al", "mean": 2.82, "tensor": [[2.79, 0, 0.25], [0, 2.54, 0], [0.19, 0, 3.14]]}, {"site": "C1", "mean": 0.04, "tensor": [[0.28, -0.1, 0.26], [0.24, 0.04, 0.73], [-0.27, -0.04, -0.2]]}, {"site": "C2", "mean": 0.04, "tensor": [[-0.06, -0.08, -0.38], [-0.48, -0.08, -0.56], [0.15, 0.17, 0.26]]}, {"site": "N", "mean": -0.53, "tensor": [[-0.57, 0.05, -0.29], [0.13, -0.19, -0.19], [-0.22, -0.17, -0.84]]}, {"site": "H1", "mean": 0.2, "tensor": [[0.13, -0.04, -0.02], [-0.03, 0.19, 0.04], [0.04, 0.02, 0.27]]}, {"site": "H2", "mean": 0.21, "tensor": [[0.18, 0.05, 0.06], [0.05, 0.19, 0.04], [0.02, 0, 0.24]]}, {"site": "Br1", "mean": -0.9, "tensor": [[-0.67, 0, -0.05], [0, -1.29, 0], [0, 0, -0.74]]}, {"site": "Br2", "mean": -0.92, "tensor": [[-1.03, -0.21, 0.27], [-0.23, -0.79, 0.17], [0.19, 0.09, -0.93]]}]}, "ground_state": {"method": "r²SCAN+rVV10", "program": "dft", "energy_above_hull_meV_per_atom": 199, "magnetic_order": "none"}, "run_times": {"this_property": ["HSE06 single point (28 atoms, 15 k-points): 16 s on 16 vCPUs (AMD EPYC).", "HSE06 DFPT permittivity and Born charges with their ground state (28 atoms, 15 k-points, further k-points of its own for the field's response): 57 s on 32 vCPUs (AMD EPYC).", "Together these used 35 vCPU-minutes."]}}